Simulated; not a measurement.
{"material": "CuZn on H-terminated diamond(001)", "family": "contacts to diamond", "design": {"semiconductor": "diamond", "face": "(001)", "contact": "CuZn", "termination": "H"}, "name": "CuZn on H-terminated diamond(001)", "semiconductor": "diamond", "semiconductor_face": "(001)", "contact": "CuZn", "contact_structure": "relaxed from COD 9008814", "contact_space_group": "Pm-3m", "spin": "none, so any magnetic order is left out", "terminating_element": "H", "segregated_element": null, "method": "Periodic cells of alternating semiconductor and contact, each with two interfaces and its own orientation of the contact, which takes the strain. The learned potential PET-MAD chose each cell's endings and arrangement. Our DFT code then relaxed all but the semiconductor's middle in r²SCAN (PAW, 480 eV). A barrier joins r²SCAN's Fermi level to the bulk's HSE06 band edges through the electrostatic potential in that middle, with spin–orbit coupling in the valence edge. It and the interface energy are means of the cell's two interfaces. The interface energy is against the bulk semiconductor and the strained contact, whose strain energy is the learned potential's, at the chemical potentials given, which are in the middle of any range that is left free, and against the pure element for any added atoms. That with no reservoir has each cell at the potentials that favour it least, of those that the two crystals allow. A relaxation has settled once its forces are under 0.12 eV/Å and the next step promises under 0.03 eV, or once they are under 0.35 eV/Å and two steps have gained under 0.03 eV.", "check_against_measurements": {"summary": "This method failed its comparison with measurements on such contacts. Against published hole barriers of 38 contacts on bare or terminated diamond, it was 0.62 eV off (root mean square), and 0.31 eV too high on average. The difference between two contacts or terminations was 0.66 eV off, which ties with the 0.67 eV of predicting none. Compounds and interface energies are unchecked. That comparison came before terminated faces were made to keep their order, and a rerun of most of those cases was no better. The calculated gap is 5.30 eV, against a measured 5.47 (as quoted by Baumann and Nemanich, Journal of Applied Physics 83, 2072, 1998). So these values are this method's, and aren't known to be a real contact's.", "properties": {}}, "notes": ["every interface is clean and at 0 K; the search lets the outer 3 to 4 Å of each crystal mix, which for a reactive metal can take up most or all of the contact, as that may be only 11 Å thick", "the search is short and can miss the lowest arrangement, and the barriers have no image lowering or band bending", "the k-mesh is shifted to leave out the zone's centre, so states at a band's very edge aren't sampled; a negative barrier means that the Fermi level lies in the band, and its size is rough", "VASP supplied the band edges' small steps from the k-mesh to the true extrema, and the spin–orbit shift", "each face has one terminating atom for each of its outer atoms, and the search favoured arrangements that keep that layer on it under the contact"], "caution": "Some of these results are doubtful; see the notes after them.", "electron_barrier_eV": 4.91, "hole_barrier_eV": 0.39, "hse06_band_gap_eV": 5.3, "interface_energy_J_per_m2": 1.45, "interface_energy_with_no_reservoir_J_per_m2": 1.48, "values_are": "means over the cells", "cells_without_a_result": 0, "barrier_standard_error_eV": 0.1, "barrier_standard_error_is": "from the 0.14 eV by which such a contact's cells usually scatter", "chemical_potentials_against_the_elements_eV": {"C": 0.0, "Cu": -0.11, "Zn": -0.11}, "cells": [{"contact_face": "(110)", "contact_strains_percent": [5.6, -0.4], "area_angstrom2": 38.0, "formula": "C132H12Cu21Zn21", "electron_barrier_eV": 4.88, "hole_barrier_eV": 0.41, "interface_energy_J_per_m2": 1.49, "k_mesh": [6, 4, 1], "largest_force_eV_per_angstrom": 0.175, "relaxation_settled": true, "thickest_mixed_layer_angstrom": 0.0, "contact_atoms": 42, "contact_atoms_over_3.6_angstrom_from_the_semiconductors": 42, "structure_from_the_learned_potential": {"lattice_angstrom": [[5.035, 0.0, 0.0], [0.0, 7.553, 0.0], [0.745, -2.098, 38.477]], "species": ["Zn", "Zn", "Zn", "Cu", "Cu", "Cu", "Cu", "Cu", "Cu", "Zn", "Zn", "Zn", "H", "H", "H", "H", "H", "H", "C", "C", "C", "C", "C", "C", "C", "C", "C", "C", "C", "C", "C", "C", "C", "C", "C", "C", "C", "C", "C", "C", "C", "C", "C", "C", "C", "C", "C", "C", "C", "C", "C", "C", "C", "C", "C", "C", "C", "C", "C", "C", "C", "C", "C", "C", "C", "C", "C", "C", "C", "C", "C", "C", "C", "C", "C", "C", "C", "C", "C", "C", "C", "C", "C", "C", "C", "C", "C", "C", "C", "C", "C", "C", "C", "C", "C", "C", "C", "C", "C", "C", "C", "C", "C", "C", "C", "C", "C", "C", "C", "C", "C", "C", "C", "C", "C", "C", "C", "C", "C", "C", "C", "C", "C", "C", "C", "C", "C", "C", "C", "C", "C", "C", "C", "C", "C", "C", "C", "C", "C", "C", "C", "C", "C", "C", "C", "C", "C", "C", "C", "C", "H", "H", "H", "H", "H", "H", "Zn", "Zn", "Zn", "Cu", "Cu", "Cu", "Cu", "Cu", "Cu", "Zn", "Zn", "Zn", "Cu", "Zn", "Cu", "Zn", "Cu", "Zn", "Cu", "Zn", "Cu", "Zn", "Cu", "Zn", "Cu", "Zn", "Cu", "Zn", "Cu", "Zn"], "cartesian_positions_angstrom": [[3.347, 1.253, -14.75], [-0.018, 6.291, -14.78], [1.651, 3.779, -14.763], [4.169, 3.779, -14.744], [0.83, 1.253, -14.727], [2.501, 6.29, -14.762], [4.214, 7.532, -12.794], [0.802, 5.049, -12.798], [2.497, 2.522, -12.796], [3.317, 5.039, -12.681], [-0.021, 2.523, -12.677], [1.698, 7.543, -12.679], [1.245, 1.262, -9.838], [3.797, 1.255, -9.834], [1.241, 6.29, -9.838], [3.799, 3.784, -9.832], [1.247, 3.784, -9.838], [3.799, 6.294, -9.838], [0.814, 1.266, -8.834], [0.81, 6.3, -8.833], [4.233, 1.264, -8.831], [4.234, 3.786, -8.83], [0.813, 3.787, -8.835], [4.23, 6.302, -8.833], [1.168, 2.528, -8.023], [1.168, 7.563, -8.023], [3.877, 5.044, -8.019], [3.874, 2.526, -8.023], [1.169, 5.043, -8.021], [3.874, 7.559, -8.023], [2.522, 5.047, -7.212], [2.521, 2.527, -7.209], [2.522, 7.566, -7.207], [5.038, 2.524, -7.032], [0.003, 0.007, -7.032], [5.042, 5.038, -7.029], [2.519, 3.79, -6.286], [2.519, 6.303, -6.284], [2.515, 1.271, -6.278], [5.038, 1.266, -6.178], [5.04, 3.782, -6.177], [5.04, 6.298, -6.183], [1.275, 6.297, -5.337], [3.764, 1.261, -5.34], [3.764, 3.781, -5.342], [1.271, 1.261, -5.338], [1.278, 3.781, -5.339], [3.767, 6.297, -5.344], [3.762, 2.52, -4.451], [1.272, 5.038, -4.448], [1.273, 2.52, -4.449], [1.271, 7.556, -4.447], [3.764, 7.554, -4.446], [3.763, 5.043, -4.452], [2.518, 0.0, -3.561], [2.518, 2.518, -3.561], [2.518, 5.036, -3.561], [0.0, 0.0, -3.561], [0.0, 2.518, -3.561], [0.0, 5.036, -3.561], [2.518, 1.259, -2.67], [2.518, 3.777, -2.67], [2.518, 6.294, -2.67], [0.0, 1.259, -2.67], [0.0, 3.777, -2.67], [5.036, 6.294, -2.67], [3.777, 6.294, -1.78], [3.777, 1.259, -1.78], [3.777, 3.777, -1.78], [1.259, 6.294, -1.78], [1.259, 1.259, -1.78], [1.259, 3.777, -1.78], [3.777, 7.553, -0.89], [3.777, 2.518, -0.89], [3.777, 5.036, -0.89], [1.259, 7.553, -0.89], [1.259, 2.518, -0.89], [1.259, 5.036, -0.89], [0.0, 5.036, 0.0], [0.0, 0.0, 0.0], [0.0, 2.518, 0.0], [2.518, 5.036, 0.0], [2.518, 0.0, 0.0], [2.518, 2.518, 0.0], [0.0, 6.294, 0.89], [0.0, 1.259, 0.89], [0.0, 3.777, 0.89], [2.518, 6.294, 0.89], [2.518, 1.259, 0.89], [2.518, 3.777, 0.89], [1.259, 3.777, 1.78], [1.259, 6.294, 1.78], [1.259, 1.259, 1.78], [3.777, 3.777, 1.78], [3.777, 6.294, 1.78], [3.777, 1.259, 1.78], [1.259, 5.036, 2.67], [1.259, 7.553, 2.67], [1.259, 2.518, 2.67], [3.777, 5.036, 2.67], [3.777, 7.553, 2.67], [3.777, 2.518, 2.67], [2.518, 2.518, 3.561], [2.518, 5.036, 3.561], [2.518, 0.0, 3.561], [5.036, 2.518, 3.561], [5.036, 5.036, 3.561], [5.036, 0.0, 3.561], [2.515, 6.292, 4.443], [2.518, 3.778, 4.442], [2.514, 1.259, 4.442], [0.0, 6.294, 4.454], [5.036, 3.777, 4.455], [5.033, 1.258, 4.456], [1.274, 3.776, 5.337], [1.274, 6.292, 5.336], [3.761, 6.289, 5.336], [3.761, 3.777, 5.336], [1.271, 1.258, 5.338], [3.757, 1.258, 5.336], [1.27, 7.55, 6.224], [3.759, 5.032, 6.226], [3.758, 7.55, 6.219], [1.273, 5.035, 6.224], [1.269, 2.518, 6.225], [3.758, 2.518, 6.224], [5.035, 5.038, 7.06], [5.03, 7.553, 7.059], [-0.005, 2.519, 7.061], [2.516, 5.037, 7.168], [2.516, 7.551, 7.164], [2.512, 2.516, 7.166], [5.027, 6.296, 7.914], [5.03, 1.259, 7.911], [5.03, 3.78, 7.911], [2.516, 3.776, 8.093], [2.512, 6.295, 8.095], [2.515, 1.257, 8.092], [1.156, 6.295, 8.902], [1.16, 3.781, 8.899], [1.159, 1.261, 8.9], [3.865, 6.293, 8.906], [3.867, 3.777, 8.904], [3.867, 1.262, 8.904], [4.225, 7.553, 9.709], [4.224, 5.034, 9.712], [0.802, 5.038, 9.711], [4.227, 2.518, 9.712], [0.804, 2.522, 9.706], [0.803, 7.556, 9.71], [3.796, -0.004, 10.715], [3.794, 5.033, 10.716], [1.228, 5.038, 10.717], [1.226, 2.526, 10.714], [3.792, 2.519, 10.715], [1.234, 7.554, 10.715], [4.069, 2.922, 13.577], [0.662, 0.415, 13.581], [2.386, 5.44, 13.611], [3.176, 0.436, 13.72], [1.556, 2.898, 13.723], [4.903, 5.434, 13.741], [4.874, 1.658, 15.661], [3.225, 4.159, 15.659], [1.502, 6.696, 15.644], [0.706, 4.16, 15.691], [2.357, 1.656, 15.714], [4.02, 6.701, 15.678], [3.208, 0.389, 17.698], [0.689, 0.396, 17.675], [4.878, 5.433, 17.673], [2.361, 5.434, 17.665], [1.53, 2.917, 17.708], [4.049, 2.911, 17.689], [1.542, 6.697, 19.694], [4.06, 6.694, 19.7], [3.203, 4.186, 19.696], [0.686, 4.188, 19.7], [4.91, 1.653, 19.704], [2.391, 1.656, 19.707], [4.896, 5.448, 21.712], [2.38, 5.451, 21.717], [1.551, 2.925, 21.702], [4.068, 2.925, 21.708], [3.242, 0.405, 21.721], [0.723, 0.403, 21.727]]}, "structure_relaxed_in_r2scan": {"lattice_angstrom": [[5.035, 0.0, 0.0], [0.0, 7.553, 0.0], [0.731, -2.106, 38.591]], "species": ["Zn", "Zn", "Zn", "Cu", "Cu", "Cu", "Cu", "Cu", "Cu", "Zn", "Zn", "Zn", "H", "H", "H", "H", "H", "H", "C", "C", "C", "C", "C", "C", "C", "C", "C", "C", "C", "C", "C", "C", "C", "C", "C", "C", "C", "C", "C", "C", "C", "C", "C", "C", "C", "C", "C", "C", "C", "C", "C", "C", "C", "C", "C", "C", "C", "C", "C", "C", "C", "C", "C", "C", "C", "C", "C", "C", "C", "C", "C", "C", "C", "C", "C", "C", "C", "C", "C", "C", "C", "C", "C", "C", "C", "C", "C", "C", "C", "C", "C", "C", "C", "C", "C", "C", "C", "C", "C", "C", "C", "C", "C", "C", "C", "C", "C", "C", "C", "C", "C", "C", "C", "C", "C", "C", "C", "C", "C", "C", "C", "C", "C", "C", "C", "C", "C", "C", "C", "C", "C", "C", "C", "C", "C", "C", "C", "C", "C", "C", "C", "C", "C", "C", "C", "C", "C", "C", "C", "C", "H", "H", "H", "H", "H", "H", "Zn", "Zn", "Zn", "Cu", "Cu", "Cu", "Cu", "Cu", "Cu", "Zn", "Zn", "Zn", "Cu", "Zn", "Cu", "Zn", "Cu", "Zn", "Cu", "Zn", "Cu", "Zn", "Cu", "Zn", "Cu", "Zn", "Cu", "Zn", "Cu", "Zn"], "cartesian_positions_angstrom": [[3.344, 1.252, -14.824], [-0.017, 6.287, -14.845], [1.646, 3.78, -14.842], [4.163, 3.78, -14.824], [0.827, 1.251, -14.804], [2.502, 6.288, -14.837], [4.198, 7.534, -12.873], [0.81, 5.038, -12.874], [2.482, 2.524, -12.88], [3.327, 5.038, -12.757], [-0.035, 2.521, -12.761], [1.68, 7.536, -12.758], [1.241, 1.262, -9.837], [3.801, 1.257, -9.835], [1.232, 6.294, -9.835], [3.799, 3.777, -9.834], [1.239, 3.775, -9.839], [3.798, 6.296, -9.843], [0.812, 1.26, -8.83], [0.807, 6.294, -8.826], [4.227, 1.257, -8.827], [4.226, 3.778, -8.827], [0.812, 3.774, -8.832], [4.223, 6.293, -8.834], [1.17, 2.517, -8.02], [1.168, 7.554, -8.02], [3.866, 5.037, -8.02], [3.868, 2.518, -8.02], [1.167, 5.034, -8.021], [3.866, 7.549, -8.02], [2.516, 5.035, -7.213], [2.519, 2.517, -7.214], [2.518, 7.554, -7.214], [5.036, 2.517, -7.028], [-0.001, 0.0, -7.028], [5.034, 5.035, -7.028], [2.518, 3.776, -6.286], [2.518, 6.295, -6.287], [2.517, 1.259, -6.286], [5.036, 1.259, -6.178], [5.036, 3.776, -6.178], [5.034, 6.294, -6.178], [1.271, 6.294, -5.342], [3.764, 1.258, -5.34], [3.763, 3.776, -5.34], [1.272, 1.259, -5.339], [1.272, 3.777, -5.34], [3.763, 6.294, -5.34], [3.763, 2.517, -4.451], [1.273, 5.036, -4.451], [1.273, 2.518, -4.451], [1.273, 7.552, -4.451], [3.762, 7.553, -4.451], [3.763, 5.035, -4.451], [2.518, 0.0, -3.561], [2.518, 2.518, -3.561], [2.518, 5.036, -3.561], [0.0, 0.0, -3.561], [0.0, 2.518, -3.561], [0.0, 5.036, -3.561], [2.518, 1.259, -2.67], [2.518, 3.777, -2.67], [2.518, 6.294, -2.67], [0.0, 1.259, -2.67], [0.0, 3.777, -2.67], [5.036, 6.294, -2.67], [3.777, 6.294, -1.78], [3.777, 1.259, -1.78], [3.777, 3.777, -1.78], [1.259, 6.294, -1.78], [1.259, 1.259, -1.78], [1.259, 3.777, -1.78], [3.777, 7.553, -0.89], [3.777, 2.518, -0.89], [3.777, 5.036, -0.89], [1.259, 7.553, -0.89], [1.259, 2.518, -0.89], [1.259, 5.036, -0.89], [0.0, 5.036, 0.0], [0.0, 0.0, 0.0], [0.0, 2.518, 0.0], [2.518, 5.036, 0.0], [2.518, 0.0, 0.0], [2.518, 2.518, 0.0], [0.0, 6.294, 0.89], [0.0, 1.259, 0.89], [0.0, 3.777, 0.89], [2.518, 6.294, 0.89], [2.518, 1.259, 0.89], [2.518, 3.777, 0.89], [1.259, 3.777, 1.78], [1.259, 6.294, 1.78], [1.259, 1.259, 1.78], [3.777, 3.777, 1.78], [3.777, 6.294, 1.78], [3.777, 1.259, 1.78], [1.259, 5.036, 2.67], [1.259, 7.553, 2.67], [1.259, 2.518, 2.67], [3.777, 5.036, 2.67], [3.777, 7.553, 2.67], [3.777, 2.518, 2.67], [2.518, 2.518, 3.561], [2.518, 5.036, 3.561], [2.518, 0.0, 3.561], [5.036, 2.518, 3.561], [5.036, 5.036, 3.561], [5.036, 0.0, 3.561], [2.519, 6.295, 4.445], [2.518, 3.776, 4.445], [2.519, 1.259, 4.446], [0.0, 6.294, 4.456], [5.036, 3.776, 4.457], [5.036, 1.259, 4.456], [1.274, 3.777, 5.342], [1.274, 6.295, 5.341], [3.762, 6.294, 5.342], [3.762, 3.777, 5.342], [1.274, 1.258, 5.341], [3.762, 1.259, 5.342], [1.274, 7.554, 6.232], [3.763, 5.036, 6.232], [3.763, 7.553, 6.232], [1.273, 5.036, 6.231], [1.274, 2.518, 6.231], [3.763, 2.518, 6.232], [5.036, 5.035, 7.069], [5.037, 7.553, 7.069], [0.001, 2.518, 7.069], [2.518, 5.035, 7.178], [2.518, 7.553, 7.179], [2.518, 2.519, 7.178], [5.037, 6.294, 7.92], [5.037, 1.259, 7.92], [5.036, 3.777, 7.921], [2.519, 3.777, 8.106], [2.519, 6.294, 8.106], [2.518, 1.26, 8.105], [1.17, 6.295, 8.912], [1.17, 3.777, 8.912], [1.17, 1.259, 8.913], [3.867, 6.293, 8.912], [3.868, 3.778, 8.913], [3.868, 1.259, 8.912], [4.228, 7.553, 9.72], [4.224, 5.036, 9.725], [0.809, 5.036, 9.72], [4.226, 2.519, 9.72], [0.811, 2.518, 9.722], [0.813, 7.554, 9.723], [3.8, -0.0, 10.728], [3.798, 5.036, 10.733], [1.234, 5.034, 10.729], [1.239, 2.517, 10.73], [3.795, 2.517, 10.727], [1.244, 7.554, 10.729], [4.062, 2.91, 13.618], [0.665, 0.408, 13.623], [2.382, 5.424, 13.639], [3.178, 0.426, 13.741], [1.549, 2.892, 13.735], [4.9, 5.423, 13.754], [4.875, 1.656, 15.694], [3.23, 4.158, 15.69], [1.509, 6.693, 15.671], [0.71, 4.155, 15.7], [2.359, 1.656, 15.724], [4.028, 6.698, 15.688], [3.215, 0.389, 17.714], [0.696, 0.394, 17.7], [4.879, 5.433, 17.688], [2.362, 5.435, 17.69], [1.533, 2.917, 17.728], [4.052, 2.91, 17.716], [1.543, 6.698, 19.723], [4.061, 6.69, 19.725], [3.199, 4.186, 19.723], [0.682, 4.19, 19.724], [4.913, 1.65, 19.732], [2.393, 1.653, 19.733], [4.892, 5.444, 21.75], [2.376, 5.448, 21.751], [1.544, 2.927, 21.734], [4.063, 2.923, 21.739], [3.238, 0.4, 21.755], [0.719, 0.4, 21.761]]}}, {"contact_face": "(210)", "contact_strains_percent": [5.6, -5.5], "area_angstrom2": 38.0, "formula": "C120H12Cu18Zn20", "electron_barrier_eV": 4.94, "hole_barrier_eV": 0.36, "interface_energy_J_per_m2": 1.42, "k_mesh": [6, 4, 1], "largest_force_eV_per_angstrom": 0.192, "relaxation_settled": true, "thickest_mixed_layer_angstrom": 0.0, "contact_atoms": 38, "contact_atoms_over_3.6_angstrom_from_the_semiconductors": 36, "structure_from_the_learned_potential": {"lattice_angstrom": [[2.518, 5.035, 0.0], [-5.035, 5.035, 0.0], [-1.174, 0.275, 35.276]], "species": ["Zn", "Zn", "Cu", "Cu", "Zn", "Zn", "Cu", "Cu", "Zn", "Zn", "H", "H", "H", "H", "H", "H", "C", "C", "C", "C", "C", "C", "C", "C", "C", "C", "C", "C", "C", "C", "C", "C", "C", "C", "C", "C", "C", "C", "C", "C", "C", "C", "C", "C", "C", "C", "C", "C", "C", "C", "C", "C", "C", "C", "C", "C", "C", "C", "C", "C", "C", "C", "C", "C", "C", "C", "C", "C", "C", "C", "C", "C", "C", "C", "C", "C", "C", "C", "C", "C", "C", "C", "C", "C", "C", "C", "C", "C", "C", "C", "C", "C", "C", "C", "C", "C", "C", "C", "C", "C", "C", "C", "C", "C", "C", "C", "C", "C", "C", "C", "C", "C", "C", "C", "C", "C", "C", "C", "C", "C", "C", "C", "C", "C", "C", "C", "C", "C", "C", "C", "C", "C", "C", "C", "C", "C", "H", "H", "H", "H", "H", "H", "Zn", "Zn", "Cu", "Cu", "Zn", "Zn", "Cu", "Cu", "Zn", "Zn", "Cu", "Cu", "Zn", "Zn", "Cu", "Cu", "Zn", "Zn", "Cu", "Cu", "Zn", "Zn", "Cu", "Cu", "Zn", "Zn", "Cu", "Cu"], "cartesian_positions_angstrom": [[-1.068, 7.979, -14.064], [-2.336, 5.45, -14.054], [-1.069, 3.421, -13.183], [0.17, 5.944, -13.156], [1.312, 4.042, -12.126], [0.061, 1.534, -12.114], [-2.402, 7.028, -12.056], [-3.688, 4.502, -12.036], [-2.553, 2.489, -11.323], [-1.318, 4.979, -11.329], [-1.251, 2.5, -8.936], [-1.261, 5.065, -8.94], [1.268, 5.049, -8.944], [-1.261, 7.532, -8.943], [-3.773, 7.534, -8.948], [-3.776, 5.066, -8.95], [1.265, 5.482, -7.94], [-1.255, 2.061, -7.931], [-1.258, 7.107, -7.934], [-3.776, 5.49, -7.942], [-3.777, 7.106, -7.943], [-1.256, 5.495, -7.927], [0.006, 5.131, -7.128], [0.003, 2.427, -7.128], [0.002, 7.459, -7.128], [0.005, 0.094, -7.129], [-2.519, 7.462, -7.13], [-2.519, 5.142, -7.128], [0.006, 3.778, -6.314], [-2.515, 8.812, -6.312], [-2.52, 3.783, -6.322], [0.012, 6.296, -6.138], [0.006, 1.26, -6.14], [-2.514, 6.303, -6.139], [1.261, 3.777, -5.384], [-1.258, 3.776, -5.393], [-3.773, 3.781, -5.384], [-1.25, 1.257, -5.289], [-3.771, 6.295, -5.291], [-1.253, 6.293, -5.293], [1.261, 5.027, -4.449], [-3.776, 5.029, -4.448], [1.259, 2.526, -4.45], [-1.262, 5.023, -4.451], [-1.258, 7.564, -4.451], [-1.26, 2.526, -4.453], [0.0, 0.0, -3.561], [0.0, 2.518, -3.561], [0.0, 5.036, -3.561], [0.0, 7.553, -3.561], [-2.518, 5.036, -3.561], [-2.518, 7.553, -3.561], [0.0, 1.259, -2.67], [0.0, 3.777, -2.67], [0.0, 6.294, -2.67], [-2.518, 3.777, -2.67], [-2.518, 6.294, -2.67], [-2.518, 8.812, -2.67], [-1.259, 8.812, -1.78], [-3.777, 6.294, -1.78], [1.259, 3.777, -1.78], [-1.259, 1.259, -1.78], [-1.259, 3.777, -1.78], [-1.259, 6.294, -1.78], [-3.777, 5.036, -0.89], [-3.777, 7.553, -0.89], [1.259, 5.036, -0.89], [-1.259, 2.518, -0.89], [-1.259, 5.036, -0.89], [-1.259, 7.553, -0.89], [0.0, 7.553, 0.0], [-2.518, 5.036, 0.0], [-2.518, 7.553, 0.0], [0.0, 0.0, 0.0], [0.0, 2.518, 0.0], [0.0, 5.036, 0.0], [-2.518, 3.777, 0.89], [-2.518, 6.294, 0.89], [-2.518, 8.812, 0.89], [0.0, 1.259, 0.89], [0.0, 3.777, 0.89], [0.0, 6.294, 0.89], [-1.259, 1.259, 1.78], [-1.259, 3.777, 1.78], [-1.259, 6.294, 1.78], [-1.259, 8.812, 1.78], [-3.777, 6.294, 1.78], [1.259, 3.777, 1.78], [-1.259, 2.518, 2.67], [-1.259, 5.036, 2.67], [-1.259, 7.553, 2.67], [-3.777, 5.036, 2.67], [-3.777, 7.553, 2.67], [1.259, 5.036, 2.67], [0.0, 0.0, 3.561], [0.0, 2.518, 3.561], [0.0, 5.036, 3.561], [-2.518, 2.518, 3.561], [-2.518, 5.036, 3.561], [-2.518, 7.553, 3.561], [0.004, 6.309, 4.447], [-2.513, 3.761, 4.446], [-0.001, 3.762, 4.446], [0.0, 1.273, 4.451], [-2.514, 8.796, 4.45], [-2.523, 6.312, 4.443], [-1.258, 1.276, 5.337], [-1.256, 3.761, 5.339], [1.258, 3.759, 5.336], [-1.254, 8.797, 5.334], [-3.775, 6.313, 5.337], [-1.264, 6.312, 5.334], [-3.777, 5.035, 6.17], [1.256, 5.038, 6.17], [-1.255, 5.035, 6.174], [-1.259, 7.558, 6.281], [-1.263, 2.516, 6.282], [1.259, 2.516, 6.28], [-2.519, 5.033, 7.022], [2.516, 5.033, 7.022], [0.001, 5.031, 7.027], [-2.519, 7.548, 7.206], [0.001, 2.516, 7.204], [-0.002, 7.556, 7.209], [-2.516, 8.902, 8.01], [-2.517, 6.195, 8.012], [0.004, 1.163, 8.014], [-2.516, 3.874, 8.018], [-0.005, 3.869, 8.02], [-0.0, 6.2, 8.012], [-3.781, 4.227, 8.817], [-3.772, 5.84, 8.819], [-1.26, 5.846, 8.82], [1.267, 4.228, 8.818], [1.261, 5.845, 8.82], [-1.262, 4.231, 8.826], [-3.778, 3.818, 9.832], [-1.262, 6.281, 9.823], [-3.775, 6.262, 9.83], [1.273, 3.792, 9.83], [1.267, 6.275, 9.823], [-1.272, 3.796, 9.83], [1.545, 3.695, 12.251], [0.328, 1.176, 12.265], [-2.342, 6.717, 12.969], [-3.634, 4.16, 12.986], [0.214, 7.152, 13.041], [-1.065, 4.64, 13.061], [1.349, 5.26, 14.102], [0.077, 2.747, 14.11], [-3.693, 5.75, 14.979], [-2.453, 8.261, 14.994], [-2.257, 3.672, 15.135], [-0.985, 6.202, 15.133], [-1.093, 1.704, 16.122], [0.166, 4.225, 16.121], [-2.446, 9.783, 17.035], [-3.716, 7.259, 17.041], [-1.01, 7.731, 17.173], [-2.263, 5.216, 17.163], [0.173, 5.739, 18.104], [-1.085, 3.223, 18.109], [1.358, 3.749, 19.035], [0.093, 1.224, 19.038], [-2.244, 6.73, 19.169], [-3.485, 4.22, 19.163], [-1.074, 4.745, 20.092], [0.173, 7.252, 20.088], [0.083, 2.762, 21.065], [1.338, 5.285, 21.078]]}, "structure_relaxed_in_r2scan": {"lattice_angstrom": [[2.518, 5.035, 0.0], [-5.035, 5.035, 0.0], [-1.098, 0.191, 35.471]], "species": ["Zn", "Zn", "Cu", "Cu", "Zn", "Zn", "Cu", "Cu", "Zn", "Zn", "H", "H", "H", "H", "H", "H", "C", "C", "C", "C", "C", "C", "C", "C", "C", "C", "C", "C", "C", "C", "C", "C", "C", "C", "C", "C", "C", "C", "C", "C", "C", "C", "C", "C", "C", "C", "C", "C", "C", "C", "C", "C", "C", "C", "C", "C", "C", "C", "C", "C", "C", "C", "C", "C", "C", "C", "C", "C", "C", "C", "C", "C", "C", "C", "C", "C", "C", "C", "C", "C", "C", "C", "C", "C", "C", "C", "C", "C", "C", "C", "C", "C", "C", "C", "C", "C", "C", "C", "C", "C", "C", "C", "C", "C", "C", "C", "C", "C", "C", "C", "C", "C", "C", "C", "C", "C", "C", "C", "C", "C", "C", "C", "C", "C", "C", "C", "C", "C", "C", "C", "C", "C", "C", "C", "C", "C", "H", "H", "H", "H", "H", "H", "Zn", "Zn", "Cu", "Cu", "Zn", "Zn", "Cu", "Cu", "Zn", "Zn", "Cu", "Cu", "Zn", "Zn", "Cu", "Cu", "Zn", "Zn", "Cu", "Cu", "Zn", "Zn", "Cu", "Cu", "Zn", "Zn", "Cu", "Cu"], "cartesian_positions_angstrom": [[-1.054, 7.988, -14.174], [-2.322, 5.466, -14.166], [-1.058, 3.436, -13.274], [0.188, 5.955, -13.259], [1.306, 4.059, -12.183], [0.054, 1.544, -12.188], [-2.406, 7.047, -12.189], [-3.683, 4.521, -12.185], [-2.542, 2.507, -11.45], [-1.305, 5.007, -11.446], [-1.26, 2.501, -8.944], [-1.256, 5.053, -8.946], [1.261, 5.053, -8.945], [-1.269, 7.535, -8.95], [-3.772, 7.528, -8.95], [-3.774, 5.053, -8.951], [1.261, 5.482, -7.938], [-1.263, 2.068, -7.936], [-1.262, 7.106, -7.942], [-3.775, 5.48, -7.944], [-3.775, 7.101, -7.943], [-1.255, 5.486, -7.934], [0.002, 5.122, -7.129], [0.002, 2.422, -7.132], [-0.006, 7.463, -7.13], [0.003, 0.087, -7.131], [-2.519, 7.462, -7.129], [-2.517, 5.126, -7.131], [-0.002, 3.771, -6.322], [-2.516, 8.811, -6.318], [-2.517, 3.777, -6.322], [0.002, 6.294, -6.141], [-0.001, 1.255, -6.14], [-2.517, 6.294, -6.139], [1.258, 3.774, -5.394], [-1.26, 3.776, -5.392], [-3.774, 3.774, -5.39], [-1.259, 1.256, -5.289], [-3.777, 6.292, -5.292], [-1.257, 6.293, -5.292], [1.259, 5.023, -4.45], [-3.777, 5.026, -4.45], [1.258, 2.524, -4.451], [-1.258, 5.027, -4.45], [-1.259, 7.559, -4.45], [-1.258, 2.526, -4.45], [0.0, 0.0, -3.561], [0.0, 2.518, -3.561], [0.0, 5.036, -3.561], [0.0, 7.553, -3.561], [-2.518, 5.036, -3.561], [-2.518, 7.553, -3.561], [0.0, 1.259, -2.67], [0.0, 3.777, -2.67], [0.0, 6.294, -2.67], [-2.518, 3.777, -2.67], [-2.518, 6.294, -2.67], [-2.518, 8.812, -2.67], [-1.259, 8.812, -1.78], [-3.777, 6.294, -1.78], [1.259, 3.777, -1.78], [-1.259, 1.259, -1.78], [-1.259, 3.777, -1.78], [-1.259, 6.294, -1.78], [-3.777, 5.036, -0.89], [-3.777, 7.553, -0.89], [1.259, 5.036, -0.89], [-1.259, 2.518, -0.89], [-1.259, 5.036, -0.89], [-1.259, 7.553, -0.89], [0.0, 7.553, 0.0], [-2.518, 5.036, 0.0], [-2.518, 7.553, 0.0], [0.0, 0.0, 0.0], [0.0, 2.518, 0.0], [0.0, 5.036, 0.0], [-2.518, 3.777, 0.89], [-2.518, 6.294, 0.89], [-2.518, 8.812, 0.89], [0.0, 1.259, 0.89], [0.0, 3.777, 0.89], [0.0, 6.294, 0.89], [-1.259, 1.259, 1.78], [-1.259, 3.777, 1.78], [-1.259, 6.294, 1.78], [-1.259, 8.812, 1.78], [-3.777, 6.294, 1.78], [1.259, 3.777, 1.78], [-1.259, 2.518, 2.67], [-1.259, 5.036, 2.67], [-1.259, 7.553, 2.67], [-3.777, 5.036, 2.67], [-3.777, 7.553, 2.67], [1.259, 5.036, 2.67], [0.0, 0.0, 3.561], [0.0, 2.518, 3.561], [0.0, 5.036, 3.561], [-2.518, 2.518, 3.561], [-2.518, 5.036, 3.561], [-2.518, 7.553, 3.561], [-0.002, 6.308, 4.451], [-2.518, 3.764, 4.45], [-0.002, 3.763, 4.452], [0.0, 1.272, 4.451], [-2.518, 8.799, 4.451], [-2.518, 6.307, 4.45], [-1.26, 1.276, 5.34], [-1.26, 3.761, 5.341], [1.258, 3.765, 5.339], [-1.258, 8.799, 5.34], [-3.776, 6.309, 5.339], [-1.261, 6.308, 5.34], [-3.776, 5.036, 6.176], [1.259, 5.037, 6.176], [-1.26, 5.035, 6.176], [-1.262, 7.553, 6.286], [-1.257, 2.518, 6.29], [1.259, 2.519, 6.283], [-2.518, 5.038, 7.027], [2.518, 5.036, 7.025], [-0.0, 5.039, 7.026], [-2.521, 7.553, 7.214], [0.003, 2.518, 7.215], [-0.002, 7.556, 7.212], [-2.515, 8.903, 8.019], [-2.516, 6.205, 8.021], [0.003, 1.168, 8.019], [-2.52, 3.87, 8.019], [0.0, 3.87, 8.018], [0.0, 6.207, 8.018], [-3.777, 4.23, 8.831], [-3.774, 5.849, 8.83], [-1.257, 5.853, 8.834], [1.26, 4.226, 8.824], [1.26, 5.845, 8.826], [-1.259, 4.231, 8.827], [-3.776, 3.804, 9.838], [-1.259, 6.278, 9.841], [-3.769, 6.284, 9.837], [1.259, 3.79, 9.834], [1.259, 6.274, 9.836], [-1.262, 3.801, 9.834], [1.522, 3.704, 12.29], [0.282, 1.195, 12.302], [-2.374, 6.724, 13.026], [-3.652, 4.188, 13.028], [0.198, 7.182, 13.028], [-1.074, 4.664, 13.03], [1.306, 5.285, 14.109], [0.04, 2.776, 14.119], [-3.743, 5.78, 15.004], [-2.495, 8.292, 15.015], [-2.289, 3.687, 15.137], [-1.02, 6.209, 15.133], [-1.105, 1.714, 16.142], [0.156, 4.234, 16.146], [-2.421, 9.799, 17.066], [-3.691, 7.276, 17.072], [-1.031, 7.708, 17.207], [-2.283, 5.194, 17.201], [0.184, 5.728, 18.149], [-1.076, 3.21, 18.15], [1.401, 3.747, 19.093], [0.135, 1.225, 19.097], [-2.247, 6.688, 19.231], [-3.494, 4.176, 19.227], [-1.036, 4.703, 20.161], [0.216, 7.215, 20.16], [0.157, 2.724, 21.165], [1.408, 5.239, 21.17]]}}], "notes_on_the_results": {"notes": ["at hole barriers under 0.59 eV the Fermi level is inside r²SCAN's own valence band, whose holes may hold the barrier up"]}, "run_times": ["structure search with the learned potential PET-MAD, 2 runs (170 to 186 atoms): 1,793 to 1,880 s each on 16 vCPUs (AMD EPYC).", "r²SCAN relaxation in our DFT code, 2 runs (170 to 186 atoms): 224 to 754 s each on 16 vCPUs (AMD EPYC, Intel Xeon).", "r²SCAN single point in our DFT code, 2 runs (170 to 186 atoms): 319 to 614 s each on 16 vCPUs (AMD EPYC)."]}